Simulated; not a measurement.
{"formula": "Zr4NbZn5", "space_group": "P4/mmm", "property": "magnetic moments under pressure", "method": {"name": "r²SCAN, from cells of slightly less and more volume with the shape and atoms relaxed, at 0 K", "program": "dft", "known_error": "In our tests of r²SCAN on three strongly magnetic metals, the net moment's fall with pressure was within 12% of the measured one in two of them, but three times too small in YFe₂, and in 29 crystals whose d ln m/d ln V was 1 or more, another meta-GGA found no magnetic order in half, and typically differed by a factor of two in the rest."}, "caution": "Some of these results are doubtful; see the notes after them.", "structure": {"cell": {"a": 3.362, "c": 15.823}, "sites": [["Zr", "2g", 0, 0, 0.1904], ["Zr", "2g", 0, 0, 0.3964], ["Nb", "1a", 0, 0, 0], ["Zn", "1d", 0.5, 0.5, 0.5], ["Zn", "2h", 0.5, 0.5, 0.0893], ["Zn", "2h", 0.5, 0.5, 0.293]], "relaxed_in": "r²SCAN", "starting_structure": "a calculated one from the Alexandria database"}, "values": {"log_moment_slope_with_log_volume": 2.33, "hydrostatic_bulk_modulus_GPa": 120}, "ground_state": {"method": "r²SCAN", "program": "dft", "energy_above_hull_meV_per_atom": 70, "magnetic_order": "antiferromagnetic"}, "notes_on_the_results": {"notes": ["With 2% less and more volume (steps of 0.02 in ln V), and the shape and atoms relaxed, in the same magnetic order, the pressure changes by +2.50 and −2.29 GPa, which is a bulk modulus of 120 GPa. Each 1% of volume changes a by 0.33% and c by 0.33%.", "The integral of the spin density's size, which is 0.07 μB per atom, changes by −4.63% when squeezed and by +4.70% when stretched, so d ln m/d ln V is 2.33.", "In this method a strain lowers the structure's energy, so it is mechanically unstable, and these results are for it with its symmetry kept.", "The remaining notes are on the crystal's structure and ground state.", "Only some starts reach its moments, and DFT often gives such a metal moments that the real one lacks, so this one's may not be real."]}, "run_times": {"this_property": ["r²SCAN relaxation in a fixed cell, 5 runs (40 atoms, 121 k-points, spin-polarised): from 51 s (1 step) to 2.5 min (3 steps) on 16 vCPUs, summing to 7.8 min."]}}